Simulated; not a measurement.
{"formula": "C16H28N10O10Zn", "space_group": "P-1", "property": "spin–orbit splittings at the band edges", "method": {"name": "r²SCAN with spin–orbit coupling", "program": "dft", "known_error": "In our tests on 11 semiconductors with no atom heavier than tellurium, r²SCAN's split-off energies were typically 5% under the measured ones (in Carrier and Wei, arXiv:cond-mat/0403409), while its gaps are usually too narrow, and its spin splittings have had only one test against measurement (Sakano et al., arXiv:1205.3005)."}, "notes": ["The bands, and so the gap, were made self-consistent with spin–orbit coupling, with no atom moved.", "The crystal has an inversion, which with time reversal keeps every level twofold, so no band's spins are split.", "Coordinates of k are in the reciprocal axes of the conventional cell.", "The remaining notes are on the crystal's structure and ground state.", "In a crystal of molecules, the gap in r²SCAN+rVV10 was typically 35 to 45% narrower than by G₀W₀ in our tests."], "structure": {"cell": {"a": 7.499, "b": 8.998, "c": 9.03, "alpha": 95.75, "beta": 107.03, "gamma": 96.01}, "sites": [["Zn", "1a", 0, 0, 0], ["C", "2i", 0.0737, 0.8569, 0.3089], ["C", "2i", 0.14, 0.7894, 0.5808], ["C", "2i", 0.2479, 0.0731, 0.3519], ["C", "2i", 0.255, 0.6633, 0.5968], ["C", "2i", 0.275, 0.0224, 0.4935], ["C", "2i", 0.4002, 0.6367, 0.7212], ["C", "2i", 0.4367, 0.3145, 0.8612], ["C", "2i", 0.4519, 0.6008, 0.2297], ["O", "2i", 0.0132, 0.5428, 0.8214], ["O", "2i", 0.1161, 0.2286, 0.0614], ["O", "2i", 0.248, 0.9584, 0.944], ["O", "2i", 0.3102, 0.3759, 0.898], ["O", "2i", 0.4808, 0.1879, 0.8933], ["N", "2i", 0.1219, 0.9688, 0.2373], ["N", "2i", 0.1634, 0.885, 0.4642], ["N", "2i", 0.211, 0.5398, 0.4867], ["N", "2i", 0.3191, 0.4389, 0.5363], ["N", "2i", 0.435, 0.4976, 0.6781], ["H", "2i", 0.0246, 0.2437, 0.7458], ["H", "2i", -0.0088, 0.7425, 0.5472], ["H", "2i", 0.05, 0.3065, 0.0995], ["H", "2i", 0.0544, 0.489, 0.2904], ["H", "2i", 0.1322, 0.5029, 0.844], ["H", "2i", 0.1863, 0.2779, 0.999], ["H", "2i", 0.1737, 0.8606, 0.6931], ["H", "2i", 0.3057, 0.178, 0.3254], ["H", "2i", 0.3285, 0.0481, 0.9339], ["H", "2i", 0.3305, 0.9017, 0.0154], ["H", "2i", 0.3612, 0.0689, 0.6105], ["H", "2i", 0.3244, 0.5348, 0.1479], ["H", "2i", 0.4109, 0.6801, 0.3086], ["H", "2i", 0.4753, 0.7021, 0.8331]], "relaxed_in": "r²SCAN+rVV10", "starting_structure": "a measured one from the Crystallography Open Database"}, "values": {"r²SCAN_gap_without_the_coupling_eV": 4.08, "r²SCAN_gap_with_the_coupling_eV": 4.08, "valence_top_at": "zone-boundary point k = (0.5, −0.5, 0)", "conduction_bottom_at": "near k = (0.46, 0.12, −0.33)", "valence_spin_splitting_meV": 0, "valence_spin_splitting_coefficient_α_eV_Å": 0, "conduction_spin_splitting_meV": 0, "conduction_spin_splitting_coefficient_α_eV_Å": 0}, "ground_state": {"method": "r²SCAN+rVV10", "program": "dft", "energy_above_hull_meV_per_atom": 191, "magnetic_order": "none"}, "notes_on_the_results": {"notes": ["Without the coupling, neither edge is a threefold level that lies clear of the other bands, so no split-off energy is given.", "The remaining notes are on the crystal's structure and ground state.", "Its volume ends 6% smaller than in the measured structure from which it began. The calculation leaves out thermal and zero-point expansion."]}, "run_times": {"this_property": ["r²SCAN single point, 2 runs (65 atoms): 8 s (18 k-points) and 69 s (72 k-points) on 16 vCPUs (Intel Xeon).", "r²SCAN single point with band energies, 2 runs (65 atoms, 18 k-points): 25 s (bands at 47 k-points) and 54 s (bands at 78 k-points) on 16 vCPUs (Intel Xeon).", "r²SCAN+SOC single point with band energies (65 atoms, 18 k-points, with a search for the band edges over many further k-points): 22 s on 16 vCPUs (AMD EPYC).", "Together these used 47 vCPU-minutes."]}}